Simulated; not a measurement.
{"series": "Crystals in I4/mmm with 1 Ca, 2 Si and 2 X in the primitive cell: Hall coefficients", "what_changes": "the element X, and at times its site or the structure's type", "about": "These values are gathered from the members' own records, and the series may have further members that aren't given here. A pair of members is compared in the methods that have both. The methods disagree on it if two put it in opposite orders, each by more than any stated margin, and it's otherwise too close to tell if one is within that margin. Signs are counted likewise. A percentage is null where the mean size is within the margin. Agreement between methods doesn't show that they're right.", "quantities": [{"quantity": "the mean weak-field Hall coefficient at 295 K, for equal mean free paths, in 1e-10 m³/C", "methods_and_checks": ["Plane-wave PAW DFT, on perfect crystals at zero pressure, some of which may really be disordered, or stable only at another pressure or temperature. The main method is r²SCAN. Every method takes the main one's 0 K lattice. The transport is semiclassical, and the scattering isn't calculated: all states are assumed to have equal paths. The mean is a third of the Hall tensor's trace, and is negative for electrons. Our Hall coefficients missed their lab check, which was fixed beforehand for equal paths. In 15 nonmagnetic compounds at room temperature, two of them silicides and none an aluminide, the main method's differed from the measured ones by a median 59%, with one sign wrong, and 5 of 14 elements' signs were wrong too. For equal times the compounds' differed by 57%, with no sign wrong. With the phonons' own scattering they differed by 39%, with no sign wrong, in the 14 that gave a value. Most of the measurements are of films or were read off figures, and three doubtful ones were left out. Other studies of three of our worst misses, which we looked for only afterwards, differ from those used by up to tenfold and lie nearer to ours, so these figures may overstate our errors up to twofold."], "members": [{"member": "CaCo2Si2 (I4/mmm)", "note": "In HSE06 the program warned of a possible lower state, with a gap or unpaired spins, though true metals can get that warning too. None was searched for. In r²SCAN its bands' parts of the mean Hall coefficient for equal paths nearly cancel, so unequal scattering could change even its sign.", "r²SCAN": 0.273, "PBEsol": -0.616, "LAK": 0.512, "HSE06": 0.386}, {"member": "CaNi2Si2 (I4/mmm)", "note": "In HSE06 the program warned of a possible lower state, with a gap or unpaired spins, though true metals can get that warning too. None was searched for. In r²SCAN its bands' parts of the mean Hall coefficient for equal paths nearly cancel, so unequal scattering could change even its sign.", "r²SCAN": 0.461, "PBEsol": 0.446, "LAK": 0.464, "HSE06": 0.449}, {"member": "CaCu2Si2 (I4/mmm)", "note": "In HSE06 the program warned of a possible lower state, with a gap or unpaired spins, though true metals can get that warning too. None was searched for.", "r²SCAN": 0.676, "PBEsol": 0.743, "LAK": 0.703, "HSE06": 0.649}, {"member": "CaZn2Si2 (I4/mmm)", "note": "For a field along at least one axis, the Hall coefficient's sign depends on the scattering. In r²SCAN its bands' parts of the mean Hall coefficient for equal paths nearly cancel, so unequal scattering could change even its sign.", "r²SCAN": 2.5, "PBEsol": 0.29, "LAK": 3.49, "HSE06": 1.54}, {"member": "CaRh2Si2 (I4/mmm)", "note": "In HSE06 the program warned of a possible lower state, with a gap or unpaired spins, though true metals can get that warning too. None was searched for. The mean Hall coefficient's sign depends on the scattering: r²SCAN's for equal paths is the opposite of that for equal times, and so may be wrong. In r²SCAN its bands' parts of the mean Hall coefficient for equal paths nearly cancel, so unequal scattering could change even its sign.", "r²SCAN": -0.02, "PBEsol": -0.476, "LAK": 0.515, "HSE06": 0.51, "r²SCAN with spin–orbit coupling": -0.02}, {"member": "CaPd2Si2 (I4/mmm)", "note": "For a field along at least one axis, the Hall coefficient's sign depends on the scattering. In r²SCAN its bands' parts of the mean Hall coefficient for equal paths nearly cancel, so unequal scattering could change even its sign.", "r²SCAN": 0.474, "PBEsol": 0.423, "LAK": 0.497, "HSE06": 0.449, "r²SCAN with spin–orbit coupling": 0.463}, {"member": "CaAu2Si2 (I4/mmm)", "note": "In HSE06 the program warned of a possible lower state, with a gap or unpaired spins, though true metals can get that warning too. None was searched for. In r²SCAN its bands' parts of the mean Hall coefficient for equal paths nearly cancel, so unequal scattering could change even its sign.", "r²SCAN": -0.351, "PBEsol": -0.263, "LAK": -0.469, "HSE06": -0.331, "r²SCAN with spin–orbit coupling": -0.432}], "agreement": {"margin": 0.05, "all methods": {"on_each_member's_sign": {"agree": 5, "disagree": 2}, "on_each_pair's_order": {"agree": 10, "disagree": 8, "too_close_to_tell": 3}}, "PBEsol against r²SCAN": {"on_each_member's_sign": {"agree": 5, "disagree": 1, "too_close_to_tell": 1}, "on_each_pair's_order": {"agree": 14, "disagree": 6, "too_close_to_tell": 1}, "mean_difference": -0.495, "mean_absolute_difference_as_percent_of_the_mean_size": 79.4, "mean_absolute_difference_in_changes_between_members_as_percent_of_their_mean_size": 91.1}, "LAK against r²SCAN": {"on_each_member's_sign": {"agree": 6, "disagree": 0, "too_close_to_tell": 1}, "on_each_pair's_order": {"agree": 15, "disagree": 1, "too_close_to_tell": 5}, "mean_difference": 0.243, "mean_absolute_difference_as_percent_of_the_mean_size": 40.7, "mean_absolute_difference_in_changes_between_members_as_percent_of_their_mean_size": 45.4}, "HSE06 against r²SCAN": {"on_each_member's_sign": {"agree": 6, "disagree": 0, "too_close_to_tell": 1}, "on_each_pair's_order": {"agree": 17, "disagree": 3, "too_close_to_tell": 1}, "mean_difference": -0.0516, "mean_absolute_difference_as_percent_of_the_mean_size": 35.5, "mean_absolute_difference_in_changes_between_members_as_percent_of_their_mean_size": 47.3}, "r²SCAN with spin–orbit coupling against r²SCAN": {"on_each_member's_sign": {"agree": 2, "disagree": 0, "too_close_to_tell": 1}, "on_each_pair's_order": {"agree": 3, "disagree": 0}, "mean_difference": -0.0307, "mean_absolute_difference_as_percent_of_the_mean_size": 10.9, "mean_absolute_difference_in_changes_between_members_as_percent_of_their_mean_size": 9.8}}}, {"quantity": "the mean weak-field Hall coefficient at 295 K, for equal relaxation times, in 1e-10 m³/C", "methods_and_checks": ["Plane-wave PAW DFT, on perfect crystals at zero pressure, some of which may really be disordered, or stable only at another pressure or temperature. The main method is r²SCAN. Every method takes the main one's 0 K lattice. The transport is semiclassical, and the scattering isn't calculated: all states are assumed to have equal times. The mean is a third of the Hall tensor's trace, and is negative for electrons. Our Hall coefficients missed their lab check, which was fixed beforehand for equal paths. In 15 nonmagnetic compounds at room temperature, two of them silicides and none an aluminide, the main method's differed from the measured ones by a median 59%, with one sign wrong, and 5 of 14 elements' signs were wrong too. For equal times the compounds' differed by 57%, with no sign wrong. With the phonons' own scattering they differed by 39%, with no sign wrong, in the 14 that gave a value. Most of the measurements are of films or were read off figures, and three doubtful ones were left out. Other studies of three of our worst misses, which we looked for only afterwards, differ from those used by up to tenfold and lie nearer to ours, so these figures may overstate our errors up to twofold."], "members": [{"member": "CaCo2Si2 (I4/mmm)", "note": "In HSE06 the program warned of a possible lower state, with a gap or unpaired spins, though true metals can get that warning too. None was searched for. In r²SCAN its bands' parts of the mean Hall coefficient for equal paths nearly cancel, so unequal scattering could change even its sign.", "r²SCAN": 1.82, "PBEsol": 1.49, "LAK": 1.68, "HSE06": 1.5}, {"member": "CaNi2Si2 (I4/mmm)", "note": "In HSE06 the program warned of a possible lower state, with a gap or unpaired spins, though true metals can get that warning too. None was searched for. In r²SCAN its bands' parts of the mean Hall coefficient for equal paths nearly cancel, so unequal scattering could change even its sign.", "r²SCAN": 0.874, "PBEsol": 0.852, "LAK": 0.9, "HSE06": 0.759}, {"member": "CaCu2Si2 (I4/mmm)", "note": "In HSE06 the program warned of a possible lower state, with a gap or unpaired spins, though true metals can get that warning too. None was searched for.", "r²SCAN": -0.027, "PBEsol": 0.098, "LAK": -0.089, "HSE06": -0.141}, {"member": "CaZn2Si2 (I4/mmm)", "note": "For a field along at least one axis, the Hall coefficient's sign depends on the scattering. In r²SCAN its bands' parts of the mean Hall coefficient for equal paths nearly cancel, so unequal scattering could change even its sign.", "r²SCAN": 4.08, "PBEsol": 2.48, "LAK": 5.59, "HSE06": 4.75}, {"member": "CaRh2Si2 (I4/mmm)", "note": "In HSE06 the program warned of a possible lower state, with a gap or unpaired spins, though true metals can get that warning too. None was searched for. The mean Hall coefficient's sign depends on the scattering: r²SCAN's for equal paths is the opposite of that for equal times, and so may be wrong. In r²SCAN its bands' parts of the mean Hall coefficient for equal paths nearly cancel, so unequal scattering could change even its sign.", "r²SCAN": 2.22, "PBEsol": 2.06, "LAK": 2.25, "HSE06": 1.95, "r²SCAN with spin–orbit coupling": 2.22}, {"member": "CaPd2Si2 (I4/mmm)", "note": "For a field along at least one axis, the Hall coefficient's sign depends on the scattering. In r²SCAN its bands' parts of the mean Hall coefficient for equal paths nearly cancel, so unequal scattering could change even its sign.", "r²SCAN": 0.649, "PBEsol": 0.696, "LAK": 0.64, "HSE06": 0.625, "r²SCAN with spin–orbit coupling": 0.659}, {"member": "CaAu2Si2 (I4/mmm)", "note": "In HSE06 the program warned of a possible lower state, with a gap or unpaired spins, though true metals can get that warning too. None was searched for. In r²SCAN its bands' parts of the mean Hall coefficient for equal paths nearly cancel, so unequal scattering could change even its sign.", "r²SCAN": -0.227, "PBEsol": -0.112, "LAK": -0.299, "HSE06": -0.301, "r²SCAN with spin–orbit coupling": 0.026}], "agreement": {"margin": 0.05, "all methods": {"on_each_member's_sign": {"agree": 5, "disagree": 1, "too_close_to_tell": 1}, "on_each_pair's_order": {"agree": 21, "disagree": 0}}, "PBEsol against r²SCAN": {"on_each_member's_sign": {"agree": 6, "disagree": 0, "too_close_to_tell": 1}, "on_each_pair's_order": {"agree": 21, "disagree": 0}, "mean_difference": -0.261, "mean_absolute_difference_as_percent_of_the_mean_size": 24.2, "mean_absolute_difference_in_changes_between_members_as_percent_of_their_mean_size": 33.7}, "LAK against r²SCAN": {"on_each_member's_sign": {"agree": 6, "disagree": 0, "too_close_to_tell": 1}, "on_each_pair's_order": {"agree": 21, "disagree": 0}, "mean_difference": 0.183, "mean_absolute_difference_as_percent_of_the_mean_size": 18.7, "mean_absolute_difference_in_changes_between_members_as_percent_of_their_mean_size": 28.2}, "HSE06 against r²SCAN": {"on_each_member's_sign": {"agree": 6, "disagree": 0, "too_close_to_tell": 1}, "on_each_pair's_order": {"agree": 21, "disagree": 0}, "mean_difference": -0.0353, "mean_absolute_difference_as_percent_of_the_mean_size": 16.0, "mean_absolute_difference_in_changes_between_members_as_percent_of_their_mean_size": 18.8}, "r²SCAN with spin–orbit coupling against r²SCAN": {"on_each_member's_sign": {"agree": 2, "disagree": 0, "too_close_to_tell": 1}, "on_each_pair's_order": {"agree": 3, "disagree": 0}, "mean_difference": 0.0877, "mean_absolute_difference_as_percent_of_the_mean_size": 8.5, "mean_absolute_difference_in_changes_between_members_as_percent_of_their_mean_size": 10.3}}}, {"quantity": "the transverse magnetoresistance at 295 K, in 10 T and for a path of 10 nm, in %", "methods_and_checks": ["Plane-wave PAW DFT, on perfect crystals at zero pressure, some of which may really be disordered, or stable only at another pressure or temperature. The main method is r²SCAN. Every method takes the main one's 0 K lattice. The transport is semiclassical, and the scattering isn't calculated: all states are assumed to have equal paths. It's a mean over three axes at right angles, and has no lab check."], "members": [{"member": "CaCo2Si2 (I4/mmm)", "note": "In HSE06 the program warned of a possible lower state, with a gap or unpaired spins, though true metals can get that warning too. None was searched for.", "r²SCAN": 0.41, "PBEsol": 0.59, "LAK": 0.33, "HSE06": 0.32}, {"member": "CaNi2Si2 (I4/mmm)", "note": "In HSE06 the program warned of a possible lower state, with a gap or unpaired spins, though true metals can get that warning too. None was searched for. In r²SCAN, PBEsol and LAK the program warned that the magnetoresistance hadn't converged for some directions of the field.", "r²SCAN": 1.2, "PBEsol": 1.2, "LAK": 1.2, "HSE06": 1.2}, {"member": "CaCu2Si2 (I4/mmm)", "note": "In HSE06 the program warned of a possible lower state, with a gap or unpaired spins, though true metals can get that warning too. None was searched for.", "r²SCAN": 0.49, "PBEsol": 0.5, "LAK": 0.47, "HSE06": 0.48}, {"member": "CaZn2Si2 (I4/mmm)", "r²SCAN": 3.1, "PBEsol": 3.1, "LAK": 3.1, "HSE06": 3.3}, {"member": "CaRh2Si2 (I4/mmm)", "note": "In HSE06 the program warned of a possible lower state, with a gap or unpaired spins, though true metals can get that warning too. None was searched for.", "r²SCAN": 0.57, "PBEsol": 0.68, "LAK": 0.44, "HSE06": 0.39, "r²SCAN with spin–orbit coupling": 0.55}, {"member": "CaPd2Si2 (I4/mmm)", "r²SCAN": 1.2, "PBEsol": 1.3, "LAK": 1.2, "HSE06": 1.2, "r²SCAN with spin–orbit coupling": 1.1}, {"member": "CaAu2Si2 (I4/mmm)", "note": "In HSE06 the program warned of a possible lower state, with a gap or unpaired spins, though true metals can get that warning too. None was searched for.", "r²SCAN": 0.57, "PBEsol": 0.66, "LAK": 0.54, "HSE06": 0.54, "r²SCAN with spin–orbit coupling": 0.4}], "agreement": {"margin": 0.01, "all methods": {"on_each_member's_sign": {"agree": 7, "disagree": 0}, "on_each_pair's_order": {"agree": 17, "disagree": 3, "too_close_to_tell": 1}}, "PBEsol against r²SCAN": {"on_each_member's_sign": {"agree": 7, "disagree": 0}, "on_each_pair's_order": {"agree": 18, "disagree": 1, "too_close_to_tell": 2}, "mean_difference": 0.07, "mean_absolute_difference_as_percent_of_the_mean_size": 6.5, "mean_absolute_difference_in_changes_between_members_as_percent_of_their_mean_size": 8.4}, "LAK against r²SCAN": {"on_each_member's_sign": {"agree": 7, "disagree": 0}, "on_each_pair's_order": {"agree": 18, "disagree": 1, "too_close_to_tell": 2}, "mean_difference": -0.0371, "mean_absolute_difference_as_percent_of_the_mean_size": 3.4, "mean_absolute_difference_in_changes_between_members_as_percent_of_their_mean_size": 5.7}, "HSE06 against r²SCAN": {"on_each_member's_sign": {"agree": 7, "disagree": 0}, "on_each_pair's_order": {"agree": 18, "disagree": 1, "too_close_to_tell": 2}, "mean_difference": -0.0157, "mean_absolute_difference_as_percent_of_the_mean_size": 6.8, "mean_absolute_difference_in_changes_between_members_as_percent_of_their_mean_size": 13.3}, "r²SCAN with spin–orbit coupling against r²SCAN": {"on_each_member's_sign": {"agree": 3, "disagree": 0}, "on_each_pair's_order": {"agree": 2, "disagree": 0, "too_close_to_tell": 1}, "mean_difference": -0.0967, "mean_absolute_difference_as_percent_of_the_mean_size": 12.4, "mean_absolute_difference_in_changes_between_members_as_percent_of_their_mean_size": 23.8}}}]}